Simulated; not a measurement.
{"formula": "LaBi3Se6", "space_group": "P2_1/m", "property": "point defect", "of": {"defect": "Se on Bi's site", "site": ["Bi", "2e", 0.9711, 0.25, 0.6905]}, "method": {"name": "r²SCAN+rVV10 supercell at one k-point, searched from several starting structures in PBEsol, corrected for its size, and set against HSE06's band edges", "program": "VASP 6.6.1, with our DFT code for the band edges and the permittivity, and pydefect 0.10.1 for the correction"}, "notes": ["Charges from +1 to −1 were calculated, in a supercell of 60 atoms whose images lie 12.1 Å apart. There, at one mean-value k-point, away from Γ, VASP relaxed 13 defect structures with PBEsol, and then, with r²SCAN+rVV10, the best at each charge that the defect held. A relaxation stops, often at its first step in the second functional, once it is predicted to gain under 4 meV more in the first or 8 meV in the second, and that gain is counted. One that runs out of steps may have up to 50 meV left. The size correction (after Kumagai and Oba) uses a static permittivity of 24 to 43 by axis. Of three sites it is on the one that is lowest at a charge of +1, by 0.04 and 0.22 eV in PBEsol. Its other charges were started only there, and on another site its levels may differ.", "Only the nearest neighbours are listed, so longer bonds may be left out.", "The remaining notes are on the crystal's structure and ground state.", "Without spin–orbit coupling, the gap in r²SCAN+rVV10 of a compound of Pb, Bi or Po can be far wider than the real one, as it is in PbTe and Bi₂Te₃.", "With spin–orbit coupling a gap in r²SCAN+rVV10 is usually too narrow, so it needn't be nearer the real one than the gap without."], "caution": "The crystal's structure or ground state is in some doubt; see the notes after the results.", "structure": {"cell": {"a": 12.213, "b": 4.164, "c": 12.117, "beta": 108.36}, "sites": [["La", "2e", 0.1918, 0.25, 0.0419], ["Bi", "2e", 0.3385, 0.25, 0.4434], ["Bi", "2e", 0.5978, 0.25, 0.1505], ["Bi", "2e", 0.9711, 0.25, 0.6905], ["Se", "2e", 0.1193, 0.25, 0.4758], ["Se", "2e", 0.2439, 0.25, 0.8015], ["Se", "2e", 0.5723, 0.25, 0.3958], ["Se", "2e", 0.6065, 0.25, 0.9229], ["Se", "2e", 0.7701, 0.25, 0.7508], ["Se", "2e", 0.9669, 0.25, 0.1111]], "relaxed_in": "r²SCAN+rVV10", "starting_structure": "a calculated one from the Alexandria database"}, "values": {"host_band_gap_eV": 1.57, "stable_charges": [1, -1], "further_charges_may_be_stable": true, "transition_levels": [{"charges": "+1/-1", "above_valence_band_eV": 0.74, "below_conduction_band_eV": 0.84}], "formation_energy_with_fermi_level_at_valence_band_top_eV": {"+1": 1.63, "0": 2.37, "-1": 3.1}, "formation_energy_with_fermi_level_in_mid_gap_eV": 2.31, "growth_for_these_energies": {"favours_the_defect": "most", "chemical_potentials_from_elements_at_0_K_eV": {"Se": -0.52, "Bi": -0.32}, "in_equilibrium_with": ["solid Bi₂Se₃ from the Materials Project", "solid La₂Se₃ (structure by analogy)", "solid La₁₀Se₁₉ from the Materials Project"]}, "opposite_growth": {"chemical_potentials_from_elements_at_0_K_eV": {"Se": -0.73, "Bi": 0.0}, "in_equilibrium_with": ["elemental Bi", "solid Bi₂Se₃ from the Materials Project"], "adds_to_formation_energy_eV": 0.54}, "capture_of_a_carrier": {"charge_before": 1, "captures": "electron", "zero_phonon_line_eV": 0.83, "relaxation_energy_eV": 0.5, "mean_phonon_energy_meV": 14, "huang_rhys_factor": 36.4, "classical_barrier_to_nonradiative_capture_eV": 0.05, "emission_peak_if_radiative_eV": null, "emission_width_at_300_K_eV": null}}, "ground_state": {"method": "r²SCAN+rVV10", "program": "our DFT code", "energy_above_hull_meV_per_atom": 3, "magnetic_order": "none"}, "notes_on_the_results": {"notes": ["Aligned by the mean electrostatic potential, HSE06's valence-band top lies 0.18 eV below r²SCAN+rVV10's, and its conduction-band bottom 0.10 eV above r²SCAN+rVV10's, whose gap is 1.29 eV with the supercell's settings. These values leave out spin–orbit coupling, which narrows the ground state's gap by 0.72 eV. Unless it is said below, a deep level stays put while those edges move, so its depth changes by that edge's shift.", "The level (+1/−1) takes more than one electron at once, but there the charge 0 lies 0.01 eV higher, so near that a negative U isn't shown.", "At a charge of +1, it has 5 Se at 2.43 to 3.19 Å, where Bi had 6 Se at 2.77 to 3.18 Å (of which 1 Se is now 3.49 Å away), and lies 0.4 Å off the site. At a charge of −1, it has 3 Se at 2.38 to 3.30 Å, where Bi had 6 Se at 2.77 to 3.18 Å (of which 3 Se are now 3.29 to 3.39 Å away), and lies 0.4 Å off the site.", "These energies put the crystal 3 meV per atom above its competing phases of other formulas, which is within the functional's error, so it is taken as level with them, which narrows the chemical potentials' range or fixes them.", "At a charge of +1 the defect can capture an electron from the conduction-band bottom, which frees 0.83 eV. The atoms then move, by 5.1 amu^½ Å in mass-weighted distance, and give 0.50 eV to phonons, so the emission peaks at 0.32 eV. Of that relaxation, 0.08 eV is the correction for the cell's size, mostly for the ions' polarisation beyond it. The motion and its forces are only those within the cell. By the forces that set off that motion, the phonons' mean energy is 14 meV, and so the Huang–Rhys factor is 36. That makes the band 0.20 eV wide at half its height in the cold, and 0.38 eV at 300 K. The two states' parabolas cross 0.05 eV up, which is the classical barrier to capture without light. Any error in HSE06's gap passes into these energies. This capture is at the level (+1/0), 0.75 eV above the valence-band top and 0.83 eV below the conduction-band bottom. That isn't among the levels above, since the state at a charge of 0 misses being stable by 0.01 eV where it comes nearest. In that state, with one unpaired electron and 64% of the atoms' spin on two Se, it has 5 Se at 2.41 to 3.27 Å, where Bi had 6 Se at 2.77 to 3.18 Å (of which 1 Se is now 3.39 Å away), and lies 0.3 Å off the site. Stiff modes rule the phonons' mean energy, so the Huang–Rhys factor is a lower bound. By these energies so much of what the capture frees goes to phonons that it would hardly give light, so its peak and width are only for information. In our tests in GaN, this method's emission peaks were 0.15 to 0.9 eV too low.", "The remaining notes are on the crystal's structure and ground state.", "The ground state's band edges weren't searched for again with spin–orbit coupling, so its gap with that may be too wide."], "on_the_method": {"known_error": "This sort of defect wasn't checked systematically, but donors' levels deeper than 0.1 eV were 0.4 eV from measured ones on average, and anion vacancies' 0.6 eV; formation energies were 0.5 eV off for Schottky and Frenkel pairs, nearly all in halides, and a like calculation of neutral oxygen vacancies was 0.8 eV off."}}, "run_times": {"this_property": ["Our DFT code, r²SCAN single point (20 atoms, 18 k-points): 16 s on 4 vCPUs (AMD EPYC).", "Our DFT code, r²SCAN single point (20 atoms, 81 k-points): 19 s on 16 vCPUs (Intel Xeon).", "Our DFT code, r²SCAN single point with band energies, 2 runs (20 atoms, 18 k-points): 16 s (bands at 34 k-points) and 33 s (bands at 67 k-points) on 16 vCPUs (AMD EPYC).", "Our DFT code, r²SCAN single point with band energies, 2 runs (20 atoms): 26 s (18 k-points, bands at 11 k-points) and 33 s (36 k-points, bands at 4 k-points) on 4 vCPUs (AMD EPYC).", "Our DFT code, HSE06 single point with band energies (20 atoms, 36 k-points, bands at 4 k-points): 94 min on 32 vCPUs (AMD EPYC).", "Our DFT code, r²SCAN DFPT Γ-point phonons, permittivity and Born charges with their ground state (20 atoms, 48 k-points, further k-points of its own for the field's response): 6.4 min on 16 vCPUs (AMD EPYC).", "pydefect, finite-size charge corrections, 20 runs: 2 to 3 s each on 4 vCPUs (AMD EPYC), summing to 42 s.", "Its runs, timed or not, include those on the perfect crystal, and any on an element, but not those behind its hull of competing phases."]}}